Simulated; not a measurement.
{"formula": "Sr2AgHfS5", "space_group": "Cmc2_1", "property": "relaxed structure and formation energy", "method": {"name": "r²SCAN", "program": "dft", "known_error": "On compounds other than oxides and halides in our tests, it missed measured formation enthalpies by 0.06 eV per atom and volumes by 1.6% on average. Its competing phases and elements may have used any of our builds. Put on one zero, their energies agreed within 0.13 meV per atom in nine of ten, but about one magnetic run in fifty ended in another state."}, "notes": ["A learned potential took the relaxation's first steps, and DFT finished it. No distortion of lower symmetry was looked for, except any that an order of spins or orbitals brings, so the crystal may be unstable against one.", "The values with spin–orbit coupling rest on a further run, with no atom moved. All the others leave it out.", "The hull is built from a list of measured and predicted phases of these elements, in the same method. Most of those were relaxed by a learned potential and then loosely by DFT, which in a few left the potential's cell as it was.", "In our tests the cohesive energies of 22 transition metals missed by 0.4 eV per atom on average, and a compound carries its elements' errors in proportion.", "The states at the Fermi level are averaged over about 0.1 eV.", "A label such as Sr1 counts that element's sites, in the structure's order.", "Our list of phases has no other structure of this formula, so none was compared."], "structure": {"cell": {"a": 3.843, "b": 17.55, "c": 12.339}, "sites": [["Ag", "4a", 0, 0.0357, 0], ["Sr", "4a", 0, 0.3719, 0.141], ["Sr", "4a", 0, 0.3873, 0.7619], ["Hf", "4a", 0, 0.2875, 0.439], ["S", "4a", 0, 0.0038, 0.6842], ["S", "4a", 0, 0.1462, 0.4467], ["S", "4a", 0, 0.2003, 0.0789], ["S", "4a", 0, 0.2152, 0.7982], ["S", "4a", 0, 0.4337, 0.3935]], "relaxed_in": "r²SCAN", "before_relaxation": {"source": "a calculated one from the Alexandria database", "space_group": "Cmc2_1", "cell": {"a": 3.857, "b": 17.613, "c": 12.376}, "sites": [["Ag", "4a", 0, 0.0393, 0], ["Sr", "4a", 0, 0.3717, 0.1373], ["Sr", "4a", 0, 0.3877, 0.7615], ["Hf", "4a", 0, 0.2885, 0.4358], ["S", "4a", 0, 0.0042, 0.6833], ["S", "4a", 0, 0.1472, 0.4441], ["S", "4a", 0, 0.2002, 0.0758], ["S", "4a", 0, 0.2154, 0.7951], ["S", "4a", 0, 0.434, 0.3882]]}}, "values": {"formation_energy_eV_per_atom": -1.648, "energy_above_hull_meV_per_atom": 87, "cohesive_energy_eV_per_atom": 4.71, "band_gap_eV": 0.0, "states_at_fermi_level_per_eV_per_atom": 0.31, "unenhanced_sommerfeld_coefficient_mJ_per_K2_per_mol_of_atoms": 0.73, "density_g_per_cm3": 4.96, "volume_Å3_per_atom": 23.12, "magnetic_order": "none", "formation_energy_with_spin_orbit_eV_per_atom": -1.648, "band_gap_with_spin_orbit_eV": 0.0, "states_at_fermi_level_with_spin_orbit_per_eV_per_atom": 0.31, "dimensions_of_bonding": 3, "is_polar": true, "nearest_neighbours_Å": {"Ag–S": 2.38, "Hf–S": 2.48, "Sr–S": 2.96}, "neighbours": {"Ag": "5 S (3 at 2.38 to 2.39 and 2 at 3.05 to 3.26 Å) [distorted AgS₅ trigonal bipyramid]", "Sr1": "8 S at 2.96 to 3.30 Å", "Sr2": "8 S at 2.96 to 3.54 Å", "Hf": "6 S (1 at 2.48, 4 at 2.59 and 1 at 2.63 Å) [HfS₆ octahedron, angles 83 to 96°]", "S1": "1 Ag at 2.38 Å and 4 Sr at 2.96 Å", "S2": "1 Hf at 2.48 Å, 4 Sr (2 at 3.04 and 2 at 3.09 Å) and 1 Ag at 3.26 Å", "S3": "2 Hf at 2.59 Å (96° apart), 1 Ag at 3.05 Å and 3 Sr (1 at 3.11 and 2 at 3.34 Å)", "S4": "2 Hf at 2.59 Å (96° apart) and 3 Sr (1 at 3.05 and 2 at 3.13 Å)", "S5": "2 Ag at 2.39 Å, 1 Hf at 2.63 Å and 2 Sr at 3.30 and 3.54 Å"}, "shortest_distances_of_other_pairs_Å": {"Ag–Hf": 3.73, "Ag–Ag": 3.84, "Sr–Sr": 3.84, "Hf–Hf": 3.84, "Ag–Sr": 3.87, "Sr–Hf": 3.96}, "lowest_mixture_of_other_formulas": [{"formula": "SrHfS3", "space_group": "Pnma", "share_of_atoms": 0.556, "formation_energy_eV_per_atom": -2.097, "structure_is_from": "OQMD"}, {"formula": "SrS", "space_group": "Fm-3m", "share_of_atoms": 0.222, "formation_energy_eV_per_atom": -2.464, "structure_is_from": "the Materials Project"}, {"formula": "AgS2", "space_group": "Pa-3", "share_of_atoms": 0.111, "formation_energy_eV_per_atom": -0.08, "structure_is_by_analogy": true}, {"formula": "Ag2S", "space_group": "Cmcm", "share_of_atoms": 0.111, "formation_energy_eV_per_atom": -0.125, "structure_is_from": "the Materials Project"}], "energy_above_that_mixture_meV_per_atom": 87}, "notes_on_the_results": {"notes": ["Through its 5 S, Ag shares edges with 6 Sr and 2 Hf, and corners with 2 Ag (Ag–S–Ag 107°), 3 Sr and 1 Hf. Through its 8 S, Sr1 shares faces with 3 Sr and 1 Hf, edges with 2 Ag, 3 Sr and 2 Hf, and corners with 3 Ag, 4 Sr and 2 Hf. Through its 8 S, Sr2 shares faces with 3 Sr, edges with 4 Ag, 3 Sr and 3 Hf, and corners with 4 Sr and 3 Hf. Through its 6 S, Hf shares a face with 1 Sr, edges with 2 Ag, 5 Sr and 2 Hf, and corners with 1 Ag and 5 Sr.", "The formation energy is relative to fcc Ag, fcc Sr (ferromagnetic in r²SCAN, unlike the real metal; the moments lower that metal by about 8 meV per Sr atom), hcp Hf and orthorhombic S₈.", "No lower state came from starting with parallel or opposed spins."]}, "run_times": {"relaxation_and_ground_state": ["The learned potential PET-MAD, first guess at the structure, which DFT may not use (18 atoms): 15 s on 4 vCPUs (AMD EPYC).", "r²SCAN single point, 2 runs (18 atoms): 39 s (24 k-points, spin-polarised) and 39 s (80 k-points, light settings) on 4 vCPUs.", "r²SCAN single point, 8 runs: from 19 s (18 atoms, 80 k-points, spin-polarised, light settings) to 54 s (36 atoms, 40 k-points, spin-polarised, light settings) on 16 vCPUs (AMD EPYC), summing to 4.0 min.", "r²SCAN relaxation (18 atoms, 120 k-points, 7 steps): 18 s on 16 vCPUs (AMD EPYC).", "r²SCAN single point with band energies (18 atoms, 120 k-points, bands at 133 k-points): 39 s on 16 vCPUs (AMD EPYC).", "r²SCAN single point with density of states (18 atoms, 81 k-points, 648-point k-mesh for the density of states): 32 s on 16 vCPUs (AMD EPYC).", "r²SCAN+SOC single point with density of states (18 atoms, 81 k-points, 648-point k-mesh for the density of states): 2.5 min on 16 vCPUs (AMD EPYC).", "Together these used 2.2 vCPU-hours."]}}